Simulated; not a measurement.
{"formula": "Rh2CrSb", "space_group": "I4/mmm", "property": "electric field gradients and quadrupole couplings", "method": {"name": "r²SCAN", "program": "dft", "known_error": "In our tests on 74 crystals, none a known magnet or with a U, 83 quadrupole couplings lay typically 10% from the measured ones, but small ones can be far off, and in four salts with nearly degenerate d orbitals Fe's Mössbauer splittings were mostly 1.6 to 3 times too large."}, "notes": ["Spin–orbit coupling is left out, which can move the gradients at and beside Sb. In our tests it moved some heavy elements' by next to nothing, and Bi's in Bi₂Se₃ by over half.", "The gradients are those of the magnetic state, whose order, uneven filling of the orbitals or slight distortion can give a site a gradient or an asymmetry that the structure's symmetry forbids.", "The remaining notes are on the crystal's structure and ground state.", "r²SCAN can give a metal moments that are too large, or that the real one lacks, and can choose the wrong order."], "caution": "Some of these results are doubtful; see the notes after them.", "structure": {"cell": {"a": 4.101, "c": 7.251}, "sites": [["Rh", "4d", 0, 0.5, 0.25], ["Cr", "2a", 0, 0, 0], ["Sb", "2b", 0, 0, 0.5]], "relaxed_in": "r²SCAN", "starting_structure": "a calculated one from the Alexandria database"}, "values": {"sites": null}, "ground_state": {"method": "r²SCAN", "program": "dft", "energy_above_hull_meV_per_atom": 0, "magnetic_order": "antiferromagnetic"}, "notes_on_the_results": {"notes": ["The gradients are for atoms at rest. Vzz is the tensor's principal value of largest size, in 10²¹ V/m², and η its asymmetry. C_Q is the size of eQVzz/h, for ¹²¹Sb, which has spin 5/2 and Q = −543 mb (Stone, IAEA, INDC(NDS)-0833, 2021). None is given as a value, since a gradient at Sb didn't settle.", "The gradient at Sb didn't settle, since its Vzz of about −0.29 changes by 0.11 on a coarser mesh of k-points.", "Vzz at other sites: Rh +2.98, Cr −2.62.", "At another element's site that isn't called unsure, a coarser mesh of k-points may change the gradient by up to a quarter, or by 0.04 × 10²¹ V/m² where it is small."]}, "run_times": {"this_property": ["r²SCAN single point with electric field gradients, 2 runs (8 atoms, spin-polarised): 16 s (1,452 k-points) and 36 s (3,136 k-points) on 16 vCPUs (AMD EPYC)."]}}